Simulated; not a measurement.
{"series": "Guests making the same hops into vacancies of amorphous W₅₀Si₂₀N₃₀, in which only the guest changes", "guest": "K", "host": "amorphous W₅₀Si₂₀N₃₀", "what": "One K atom on a site of W, hopping into a vacancy of that site's element beside it. A real glass needn't diffuse by vacancies, which can close up, above all when it's warm.", "method": "Plane-wave PAW DFT in our DFT code, in neutral cells at the host's own lattice, with a Gaussian smearing of 0.1 eV and no vibrational terms. r²SCAN relaxed the atoms to about 0.025 eV/Å, and ran climbing-image elastic bands to 0.06, at the one k-point (¼, ¼, ¼) and without the program's default test that a top has only one unstable direction. Its energies are single points with a search for lower electronic states, on a shifted 2×2×2 mesh, with a smooth cutoff centred on 510 eV, and are extrapolated to no smearing. PBEsol and RPBE have the same structures, scaled to the host's volume in that functional, with no relaxation or search of their own, so a very low barrier can come out negative. They start from r²SCAN's state, or for a foreign guest from V to Ni afresh, with a moment on it.", "search": "The learned potential PET-MAD-S 1.6 tried 24 random vacancies, each with up to three of its nearest like atoms. 24 stayed open at both ends of a hop with a barrier, and each took its easiest such hop. r²SCAN ran 12 of them for the host's own atom, and these are among those that it confirmed. So they aren't a fair sample of all its sites, and probably favour that atom over a guest. A guest starts from that atom's band. The potential also relaxed three bowed paths for it, and r²SCAN ran the lowest that went another way, if that was about as low. Other neighbours' hops, and the vacancy's way back round the guest, weren't tried.", "definitions": "The substitution energy is that of exchanging a host atom for the guest, with both elements as reservoirs. It and the binding count from any lower state to which the host relaxed once its atom was put back (host_settled_by_eV). A vacancy's formation energy is against its own element too. The binding is positive where the guest makes the vacancy cheaper to form. The barrier is the path's top over its start. The activation over the host's own atom is the guest's barrier, less that atom's on the same hop and less the binding. An element's reference is its crystal, relaxed in each functional: body-centred cubic K; body-centred cubic W. A rate is (kT/h) exp(−barrier/kT), with that prefactor assumed, for a guest that is already at the start. It ignores the hop back, and so is no rate of diffusion. Neighbours lie within 0.45 Å of the sum of the two covalent radii. Charges and volumes are Bader's, and are null where the program warned of unstable basins at or beside the guest, and for Be, whose charges proved erratic. Moments are Hirshfeld's, and in a host that is otherwise no magnet a small one on the cell alone may be an artefact. atoms_near lists those within 3.6 Å of the guest, by their x, y and z from it in Å. band is at the one k-point, and gives each image's distance of the guest from its start in Å, and its energy in eV. Of the other bands, an unfinished one was usually stopped as too high, so its top is no saddle, and one to no well ends under 0.05 eV below its top. band's_warnings are the program's own codes. estimated_change_at_a_relaxed_volume_eV comes from the pressures and the bulk modulus, and isn't included in any value.", "lab_check": "This sort of host hasn't been checked. In metallic glasses, changes between guests in the main method's mean activation over the host's own atom missed those in measured activation energies of diffusion by 105% of their size.", "known_errors": "Sites differ, and one guest's barriers in one host scatter by a median 60% of their mean. A missed path leaves a barrier too high. Twice as many bowed paths from another seed moved 48 barriers by a mean of 0.000 eV (0.0% of their mean size). Going from the one k-point to the mesh moved 1309 barriers of voids and vacancies by a mean of 0.05 eV (5% of their mean size), and a 3×3×3 mesh then moved 16 voids' barriers by a mean of 0.02 eV (1% of their mean size). VASP's r²SCAN, on the same structures, differed from 23 barriers by a mean of 0.005 eV (0.5% of their mean size). The test of a top's order left 13 voids' barriers unchanged, 12 of them in metallic glasses. Three more, in trial cells of nitrides, gave no comparison, as the repeat found a lower start. No larger cell was tried.", "note": "These cells have only 0.4 to 0.9 N beside each Si, against 2.2 to 3.2 in our W–Si–N glasses with more N. So fast a quench may leave too few Si–N bonds, and the effect on these values is untested.", "the_host": {"cells": "3 periodic cells with no surface, chosen from four or five for a low energy and no strong Bragg peak, though so small a cell can be partly ordered or demixed. Learned potentials quenched them from the melt (NEP89, under 1 GPa, at about 8 and 30 K/ps; PET-MAD-S 1.6 at about 200 K/ps), with springs to keep hot anions from pairing. The learned PET-MAD-S 1.6 annealed each briefly and kept whichever of 340 or more local disturbances, swaps of unlike atoms among them, lowered it, and r²SCAN relaxed it to about zero stress. Such a glass can still settle further, and a deposited film can be more porous, less pure or crystalline.", "atoms_in_a_cell": {"N": 33, "Si": 22, "W": 55}, "in_r²SCAN_without_spin": {"density_g_cm3": 13.04, "one_cell's_rough_bulk_modulus_GPa": 250, "states_at_the_Fermi_level_per_eV_and_atom": 0.35, "mean_Bader_charges_e": {"N": -1.6, "Si": 0.22, "W": 0.87}}}, "over_the_hops": {"on_W_sites": {"substitution_energy_eV": {"count": 4, "mean": {"r²SCAN": 3.35, "PBEsol": 3.52, "RPBE": 3.5}, "r²SCAN's_range": [1.83, 5.38], "r²SCAN's_standard_error": 0.74, "methods'_agreement_beyond_0.05_eV": {"on_each_member's_sign": {"agree": 4, "disagree": 0}, "on_each_pair's_order": {"agree": 6, "disagree": 0}}}, "binding_to_the_vacancy_eV": {"count": 1, "mean": {"r²SCAN": 0.92, "PBEsol": 0.88, "RPBE": 0.95}, "methods'_agreement_beyond_0.05_eV": {"on_each_member's_sign": {"agree": 1, "disagree": 0}}}, "barrier_eV": null, "activation_over_the_host's_own_atom_eV": null}}, "hops": [{"hop": 1, "cell": 1, "between_sites_of": "W", "no_barrier": "From both sites the guest relaxed to within 1 Å of one place, so it makes no hop between them.", "no_binding": "Beside the vacancy the guest led to an arrangement that is lower for the host's own atom too, and that gain would count as binding.", "doubts": ["Some of these results are doubtful; see the notes after them."], "substitution_energy_eV": {"r²SCAN": 1.83, "PBEsol": 2.03, "RPBE": 2.06}, "barrier_of_the_host's_own_atom_eV": {"r²SCAN": 0.62, "PBEsol": 0.72, "RPBE": 0.6}, "vacancy's_formation_energy_with_no_guest_eV": {"r²SCAN": 0.87, "PBEsol": 1.11, "RPBE": 0.58}, "host_settled_by_eV": {"r²SCAN": 0.9}, "in_r²SCAN": {"with_no_vacancy": {"distance_from_the_site_Å": 0.5, "neighbours": {"N": {"count": 6, "shortest_Å": 2.44, "mean_Å": 2.61}, "Si": {"count": 3, "shortest_Å": 2.9, "mean_Å": 3.14}, "W": {"count": 11, "shortest_Å": 2.89, "mean_Å": 3.52}}, "charge_e": 0.69, "volume_Å³": 13.8, "moment_μB": 0.0}, "at_the_start": {"neighbours": {"N": {"count": 6, "shortest_Å": 2.5, "mean_Å": 2.83}, "Si": {"count": 2, "shortest_Å": 3.21, "mean_Å": 3.36}, "W": {"count": 10, "shortest_Å": 3.14, "mean_Å": 3.47}}, "charge_e": 0.74, "volume_Å³": 16.0, "moment_μB": 0.0}}, "notes_on_the_results": {"doubts": ["The host settled by 0.9 eV around this guest, so its cell is no longer quite the one that other guests met."]}}, {"hop": 2, "cell": 2, "between_sites_of": "W", "no_barrier": "From both sites the guest relaxed to within 1 Å of one place, so it makes no hop between them.", "no_binding": "The guest's places with and without the vacancy are 1.2 Å apart, so the difference between two sites might count as binding.", "doubts": ["At the start, the guest lies over 1 Å from its place in the hop of the host's own atom."], "substitution_energy_eV": {"r²SCAN": 5.38, "PBEsol": 5.24, "RPBE": 5.35}, "barrier_of_the_host's_own_atom_eV": {"r²SCAN": 2.16, "PBEsol": 1.92, "RPBE": 2.09}, "vacancy's_formation_energy_with_no_guest_eV": {"r²SCAN": 1.07, "PBEsol": 1.34, "RPBE": 0.92}, "in_r²SCAN": {"with_no_vacancy": {"distance_from_the_site_Å": 0.7, "neighbours": {"N": {"count": 2, "shortest_Å": 2.38, "mean_Å": 2.58}, "Si": {"count": 5, "shortest_Å": 2.75, "mean_Å": 3.02}, "W": {"count": 10, "shortest_Å": 2.91, "mean_Å": 3.32}}, "charge_e": 0.58, "volume_Å³": 13.6, "moment_μB": 0.0}, "at_the_start": {"neighbours": {"N": {"count": 4, "shortest_Å": 2.71, "mean_Å": 2.79}, "Si": {"count": 5, "shortest_Å": 2.73, "mean_Å": 3.22}, "W": {"count": 12, "shortest_Å": 2.76, "mean_Å": 3.54}}, "charge_e": 0.67, "volume_Å³": 14.9, "moment_μB": 0.0}}}, {"hop": 3, "cell": 2, "between_sites_of": "W", "no_barrier": "From both sites the guest relaxed to within 1 Å of one place, so it makes no hop between them.", "no_binding": "The guest's places with and without the vacancy are 1.0 Å apart, so the difference between two sites might count as binding.", "doubts": ["At the start, the guest lies over 1 Å from its place in the hop of the host's own atom."], "substitution_energy_eV": {"r²SCAN": 3.01, "PBEsol": 3.33, "RPBE": 3.16}, "barrier_of_the_host's_own_atom_eV": {"r²SCAN": 0.49, "PBEsol": 0.6, "RPBE": 0.44}, "in_r²SCAN": {"with_no_vacancy": {"distance_from_the_site_Å": 0.8, "neighbours": {"N": {"count": 4, "shortest_Å": 2.28, "mean_Å": 2.39}, "Si": {"count": 2, "shortest_Å": 3.34, "mean_Å": 3.37}, "W": {"count": 10, "shortest_Å": 2.87, "mean_Å": 3.28}}, "charge_e": 0.67, "volume_Å³": 13.4, "moment_μB": 0.0}, "at_the_start": {"neighbours": {"N": {"count": 5, "shortest_Å": 2.41, "mean_Å": 2.71}, "Si": {"count": 1, "shortest_Å": 3.12, "mean_Å": 3.12}, "W": {"count": 9, "shortest_Å": 3.08, "mean_Å": 3.4}}, "charge_e": 0.72, "volume_Å³": 15.5, "moment_μB": 0.0, "atoms_near": "N 1.29 -2.02 -0.20; N -2.16 1.50 -0.11; N -1.74 -1.92 -0.59; N -0.77 0.13 -2.77; N 2.20 0.34 -1.98; W -2.42 0.83 1.72; Si 0.68 2.31 1.98; W -0.15 -3.12 -0.40; W -0.90 3.04 0.24; W 0.69 1.49 -2.77; W 2.98 -1.09 -0.60; N 2.81 -1.56 1.37; N -0.14 -2.64 -2.40; W -2.36 -2.34 1.34"}}}, {"hop": 4, "cell": 3, "between_sites_of": "W", "no_barrier": "From both sites the guest relaxed to within 1 Å of one place, so it makes no hop between them.", "doubts": ["At the start, the guest lies over 1 Å from its place in the hop of the host's own atom."], "substitution_energy_eV": {"r²SCAN": 3.18, "PBEsol": 3.46, "RPBE": 3.44}, "binding_to_the_vacancy_eV": {"r²SCAN": 0.92, "PBEsol": 0.88, "RPBE": 0.95}, "barrier_of_the_host's_own_atom_eV": {"r²SCAN": 1.58, "PBEsol": 1.82, "RPBE": 1.44}, "vacancy's_formation_energy_with_no_guest_eV": {"PBEsol": 1.72, "RPBE": 1.43}, "in_r²SCAN": {"with_no_vacancy": {"distance_from_the_site_Å": 0.5, "neighbours": {"N": {"count": 3, "shortest_Å": 2.45, "mean_Å": 2.65}, "Si": {"count": 3, "shortest_Å": 2.78, "mean_Å": 2.83}, "W": {"count": 12, "shortest_Å": 2.88, "mean_Å": 3.46}}, "charge_e": 0.63, "volume_Å³": 14.0, "moment_μB": 0.0}, "at_the_start": {"neighbours": {"N": {"count": 3, "shortest_Å": 2.62, "mean_Å": 2.86}, "Si": {"count": 3, "shortest_Å": 2.73, "mean_Å": 2.81}, "W": {"count": 12, "shortest_Å": 2.87, "mean_Å": 3.57}}, "charge_e": 0.64, "volume_Å³": 14.8, "moment_μB": 0.0}}}], "run_times": ["r²SCAN relaxations and elastic bands in our DFT code, for a hop into a vacancy, 4 runs (109 atoms): 31 to 70 s each on one H200.", "searches for lower electronic states, and single points in r²SCAN, PBEsol and RPBE, in our DFT code, 4 runs (109 atoms): 2,200 to 2,543 s each on 16 vCPUs (AMD EPYC).", "a search for paths on the learned potential PET-MAD-S 1.6, 4 runs (109 atoms): 54 to 735 s each on 4 vCPUs (AMD EPYC, Intel Xeon).", "r²SCAN relaxations and elastic bands in our DFT code, for a hop into a vacancy, 4 runs (109 atoms): 19 to 31 s each on one H100.", "searches for lower electronic states, and single points in r²SCAN, PBEsol and RPBE, in our DFT code, 9 runs (109 to 110 atoms): 31 to 42 s each on one H100.", "r²SCAN relaxations in our DFT code, of a guest on the host's site, 4 runs (110 atoms): 242 to 403 s each on 8 vCPUs (AMD EPYC 9755).", "r²SCAN relaxation of an element's crystal in our DFT code, 2 runs (1 atoms): 8 to 9 s each on 8 vCPUs (AMD EPYC).", "PBEsol relaxation of an element's crystal in our DFT code, 2 runs (1 atoms): 7 s each on 8 vCPUs (AMD EPYC).", "RPBE relaxation of an element's crystal in our DFT code, 2 runs (1 atoms): 8 s each on 8 vCPUs (AMD EPYC).", "searches for lower electronic states, and single points in r²SCAN, PBEsol and RPBE, in our DFT code, 3 runs (110 atoms): 29 to 40 s each on one H200."]}